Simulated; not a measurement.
{"formula": "C18H16N2O2S2", "space_group": "P-1", "property": "effective masses", "method": {"name": "r²SCAN+rVV10 without spin–orbit coupling or phonons, as the bare bands' conductivity masses, averaged over each edge's carriers at 300 K", "program": "The DFT code and BoltzTraP2 26.3.1"}, "notes": ["A carrier's mass is the harmonic mean over directions.", "The distance to the next band is the least at one k-point, among the states within 0.1 eV of the edge.", "A density-of-states mass gives the effective density of states at 300 K, and can lie under the conductivity mass where a band isn't parabolic.", "Values are capped at 50 mₑ. A heavier mass is only rough, and the interpolation's noise can make it far too light.", "Coordinates of k are in the reciprocal axes of the conventional cell.", "The remaining notes are on the crystal's structure and ground state.", "In a crystal of molecules, the gap in r²SCAN+rVV10 was typically 35 to 45% narrower than by G₀W₀ in our tests."], "structure": {"cell": {"a": 7.677, "b": 7.661, "c": 15.21, "alpha": 82.64, "beta": 84.07, "gamma": 60.71}, "sites": [["C", "2i", 0.0131, 0.2412, 0.486], ["C", "2i", 0.0274, 0.7948, 0.671], ["C", "2i", 0.0661, 0.2797, 0.6229], ["C", "2i", 0.1051, 0.7596, 0.5827], ["C", "2i", 0.1501, 0.7901, 0.7338], ["C", "2i", 0.241, 0.3611, 0.9029], ["C", "2i", 0.2347, 0.2343, 0.8338], ["C", "2i", 0.2526, 0.9538, 0.1307], ["C", "2i", 0.2491, 0.0851, 0.9717], ["C", "2i", 0.2562, 0.8031, 0.1937], ["C", "2i", 0.2544, 0.9312, 0.0397], ["C", "2i", 0.2525, 0.2287, 0.5603], ["C", "2i", 0.2631, 0.6328, 0.1675], ["C", "2i", 0.2623, 0.7579, 0.0151], ["C", "2i", 0.267, 0.6083, 0.0781], ["C", "2i", 0.3022, 0.72, 0.561], ["C", "2i", 0.3446, 0.7513, 0.7107], ["C", "2i", 0.4227, 0.7147, 0.6243], ["H", "2i", 0.0028, 0.4263, 0.6487], ["H", "2i", 0.0894, 0.1636, 0.6771], ["H", "2i", 0.1046, 0.5061, 0.9053], ["H", "2i", 0.093, 0.8195, 0.8013], ["H", "2i", 0.0989, 0.3116, 0.797], ["H", "2i", 0.2543, 0.8188, 0.2637], ["H", "2i", 0.2649, 0.5185, 0.2181], ["H", "2i", 0.2659, 0.7425, 0.945], ["H", "2i", 0.2737, 0.4745, 0.0581], ["H", "2i", 0.2928, 0.3487, 0.5513], ["H", "2i", 0.3579, 0.6947, 0.4929], ["H", "2i", 0.3684, 0.3891, 0.8911], ["H", "2i", 0.3662, 0.1769, 0.7882], ["H", "2i", 0.3841, 0.0902, 0.5831], ["H", "2i", 0.4329, 0.7541, 0.7613], ["H", "2i", 0.4261, 0.3133, 0.3938], ["O", "2i", 0.0807, 0.7119, 0.433], ["O", "2i", 0.2326, 0.0628, 0.8865], ["N", "2i", 0.1945, 0.2053, 0.4757], ["N", "2i", 0.2572, 0.2405, 0.9873], ["S", "2i", 0.2251, 0.1479, 0.3003], ["S", "2i", 0.2395, 0.1759, 0.163]], "relaxed_in": "r²SCAN+rVV10", "starting_structure": "a measured one from the Crystallography Open Database"}, "values": {"electron_mass_mₑ": 6.4, "electron_masses_by_direction_mₑ": {"at 6° from [1−10]": 3.0, "at 6° from [110]": 9.1, "at 2° from the normal to the ab plane": 42}, "electron_density_of_states_mass_mₑ": 4.7, "effective_density_of_conduction_states_at_300_K_per_cm3": 2.5e+20, "conduction_bottom_at": "Γ", "distance_to_the_next_conduction_band_eV": 0.1, "hole_mass_mₑ": 3.8, "hole_masses_by_direction_mₑ": {"at 5° from b": 1.5, "at 6° from the normal to the bc plane": 7.6, "normal to the ab plane": "over 50"}, "hole_density_of_states_mass_mₑ": 4.2, "effective_density_of_valence_states_at_300_K_per_cm3": 2.2e+20, "valence_top_at": "zone-boundary point k = (0.5, 0.5, 0)", "distance_to_the_next_valence_band_eV": 0.06}, "ground_state": {"method": "r²SCAN+rVV10", "program": "dft", "energy_above_hull_meV_per_atom": 226, "magnetic_order": "none"}, "notes_on_the_results": {"notes": ["Holes, whose edge lies at the zone-boundary point k = (0.5, 0.5, 0): 1.54 mₑ at 5° from b, 7.64 at 6° from the normal to the bc plane and 210 normal to the ab plane, with a harmonic mean of 3.82. Their density-of-states mass, with all bands and valleys, is 4.20 mₑ. At the edge's own wavevector, the next band lies 0.19 eV lower. Among the states within 0.1 eV of the edge, that vertical distance falls to about 0.06 eV.", "The remaining notes are on the crystal's structure and ground state.", "Its volume ends 7% smaller than in the measured structure from which it began. The calculation leaves out thermal and zero-point expansion."], "on_the_method": {"known_error": "We have no test on crystals of molecules or on bands as narrow as its electrons' and holes', whose masses depend strongly on the functional, and whose real carriers often hop as small polarons."}}, "run_times": {"this_property": ["r²SCAN+rVV10 single point with band energies, 4 runs (80 atoms, 18 k-points): from 38 s (bands at 50 k-points) to 95 s (bands at 301 k-points) on 16 vCPUs (Intel Xeon), summing to 4.9 min.", "BoltzTraP2, band interpolation and Boltzmann transport (80 atoms, 7 bands, 311 irreducible k-points): 2 s on 4 vCPUs (AMD EPYC).", "Together these used 78 vCPU-minutes."]}}